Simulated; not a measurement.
{"formula": "Mn2PtTe6", "space_group": "P-31m", "property": "magnetic ground state among collinear orders", "method": {"name": "r²SCAN+rVV10", "program": "dft", "known_error": "On metals of V to Ni other than oxides and halides in our tests, it told rightly whether a magnet has a net moment or is an antiferromagnet in 82 of 96, made strong magnets' net moments 14% too large on average, and gave moments to 13 of 22 that have no magnetic order. Its competing phases and elements may have used any of our builds. Put on one zero, their energies agreed within 0.13 meV per atom in nine of ten, but about one magnetic run in fifty ended in another state."}, "notes": ["The moments are spins alone, and a site's is that within a sphere whose radius is about 0.4 of its atom's shortest bond.", "The values with spin–orbit coupling rest on a further run, with no atom moved and the spins started along c. All the others leave it out.", "The polarisation is averaged over about 0.1 eV.", "Moments that are too large can reverse the polarisation's sign, as they do in iron.", "In our tests, without rVV10, r²SCAN made most magnetic metals' net moments too large, a few by over half. A weak moment can be several times too large, and even a large one may not be real."], "caution": "Some of these results are doubtful; see the notes after them.", "values": {"magnetic_order": "ferromagnetic", "kind_of_order_is_decided_in_this_method": true, "net_moment_μB_per_formula_unit": 6.5, "magnetisation_T": 0.32, "site_moments_μB": {"Mn": 3.69, "Te": -0.13}, "spin_polarisation_at_fermi_level_percent": 65, "with_spin_orbit": {"sizes_of_spin_moments_μB": {"Mn": 3.7}, "net_spin_moment_μB_per_formula_unit": 6.5}, "without_it_on_the_same_k_points": {"sizes_of_spin_moments_μB": {"Mn": 3.69}, "net_spin_moment_μB_per_formula_unit": 6.41}, "list_of_orders": [{"order": "parallel spins", "energy_meV_per_magnetic_atom": 0}, {"order": "spins opposed in 1/3 of the Mn–Mn pairs at 3.97 Å and none at 5.74 Å", "energy_meV_per_magnetic_atom": 36}, {"order": "spins opposed in 1/3 of the Mn–Mn pairs at 3.97 Å and all at 5.74 Å", "energy_meV_per_magnetic_atom": 45}, {"order": "spins opposed in all of the Mn–Mn pairs at 3.97 Å and none at 5.74 Å", "energy_meV_per_magnetic_atom": 49}]}, "structure": {"cell": {"a": 6.888, "c": 5.726}, "sites": [["Mn", "2c", "1/3", "2/3", 0], ["Pt", "1a", 0, 0, 0], ["Te", "6k", 0.3302, 0, 0.2535]], "relaxed_in": "r²SCAN+rVV10", "starting_structure": "a calculated one from the Alexandria database"}, "ground_state": {"method": "r²SCAN+rVV10", "program": "dft", "energy_above_hull_meV_per_atom": 28}, "notes_on_the_results": {"notes": ["By their coarse meshes of k-points, the list's energies can be several meV off.", "This is the lowest state found from eight collinear starts. The list's distances and energies, per Mn, are from rougher runs with fewer k-points, on the structure relaxed from parallel spins. With the two compared states relaxed and with the full k-points, the best other state lies 29 meV per Mn higher. The list leaves out further states, from +55 up."]}}